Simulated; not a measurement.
{"formula": "Ba2MgSi2O7", "space_group": "P-42_1m", "property": "point defect", "of": {"defect": "Mg vacancy"}, "method": {"name": "r²SCAN supercell at one k-point, searched from several starting structures in PBEsol, corrected for its size, and set against HSE06's band edges", "program": "VASP 6.6.1, with our DFT code for the band edges and the permittivity, and pydefect 0.10.1 for the correction", "known_error": "This sort of defect wasn't checked systematically, but donors' levels deeper than 0.1 eV were 0.4 eV from measured ones on average, and anion vacancies' 0.6 eV; formation energies were 0.5 eV off for Schottky and Frenkel pairs, nearly all in halides, and a like calculation of neutral oxygen vacancies was 0.8 eV off."}, "notes": ["Charges from +2 to −2 were calculated, in a supercell of 48 atoms whose images lie 9.8 Å apart. There, at one mean-value k-point, away from Γ, VASP relaxed 31 defect structures with PBEsol, and then, with r²SCAN, the best at each charge that the defect held. A relaxation stops, often at its first step in the second functional, once it is predicted to gain under 4 meV more in the first or 8 meV in the second, and that gain is counted. One that runs out of steps may have up to 50 meV left. The size correction (after Kumagai and Oba) uses a static permittivity of 7.4 to 8.0 by axis.", "Each charge's spin was chosen at a k-point that splits degenerate levels, and in PBEsol unless another came close there, so a higher one may be the true one.", "The remaining notes are on the crystal's structure and ground state.", "The gap in r²SCAN is typically 20 to 30% too narrow, by our tests."], "caution": "Some of these results are doubtful; see the notes after them.", "values": {"stable_charges": null, "transition_levels": null, "formation_energy_with_fermi_level_at_valence_band_top_eV": null, "formation_energy_with_fermi_level_in_mid_gap_eV": null}, "structure": {"cell": {"a": 8.214, "c": 5.424}, "sites": [["Ba", "4e", 0.1648, 0.6648, 0.4899], ["Mg", "2a", 0, 0, 0], ["Si", "4e", 0.3629, 0.8629, 0.0448], ["O", "2c", 0, 0.5, 0.8616], ["O", "4e", 0.3593, 0.8593, 0.7487], ["O", "8f", 0.0778, 0.1944, 0.8226]], "relaxed_in": "r²SCAN", "starting_structure": "a calculated one from the Materials Project"}, "ground_state": {"method": "r²SCAN", "program": "our DFT code", "energy_above_hull_meV_per_atom": 0, "magnetic_order": "none"}, "notes_on_the_results": {"notes": ["The band edges are HSE06's, by our DFT code, 6.3 eV apart. Aligned by the mean electrostatic potential, HSE06's valence-band top lies 0.81 eV below r²SCAN's, and its conduction-band bottom 0.29 eV above r²SCAN's, whose gap is 5.17 eV with the supercell's settings. Unless it is said below, a deep level stays put while those edges move, so its depth changes by that edge's shift.", "The defect's levels aren't settled, since at a charge of +2 the whole cell rearranged. Started from the same rearrangement, the perfect supercell gains nothing that matters in PBEsol, so the rearrangement is the defect's own, and reaches too far for this cell.", "The study goes on without counting those runs of the defect, so none of the numbers below is settled. As the Fermi level rises through the gap, the defect's charge goes from 0 to −1, then −2. (0/−1) isn't settled: it comes out 0.88 eV above the valence-band top and 5.39 eV below the conduction-band bottom, but would move towards the trapped hole's level by as much as that one is too deep. The crossing (0/−2) doesn't depend on that, and lies 1.77 eV above the valence-band top. (−1/−2) lies 2.66 eV above the valence-band top and 3.61 eV below the conduction-band bottom: its hole traps itself on a single O (one with 2 Ba and 1 Si neighbours). That comes from the closed shell's own orbital, counted from the band edge, which avoids the self-interaction that spreads such a carrier. This level moves with that edge, so HSE06's shift is no part of its depth.", "At a charge of −2, its 4 nearest O (at first 1.97 Å away) move about 0.25 Å outwards. At a charge of 0, with two unpaired electrons and 76% of the atoms' spin on four O, its 4 nearest O (at first 1.97 Å away) move about 0.1 Å outwards. At a charge of −1 the defect has the trapped hole. 78% of its orbital is on one O, with 12% on another O nearby. The first O's bond to Si, of 1.60 Å, lengthens by 0.06 Å, and its 2 bonds to Ba, of 2.59 to 2.65 Å, lengthen by between 0.12 and 0.38 Å. The O moves 0.28 Å relative to those neighbours.", "Formation energy, not settled: 2.55 eV with the Fermi level in mid-gap (5.28 eV at the valence-band top and −3.72 eV at the conduction-band bottom), under the conditions of growth that favour the defect most, with a chemical potential, counted from the element at 0 K, of −5.12 eV for Mg, in equilibrium with O₂ gas at 1000 K and 1 bar and solid BaSiO₃ from the Materials Project. Under the conditions that favour it least, it costs 4.10 eV more. Where the energy is below zero, the defect would form until it had moved the Fermi level.", "At a charge of −1 the defect can capture an electron from the conduction-band bottom, which frees 3.61 eV. Its luminescence isn't settled, since its levels aren't, so these numbers are only for information. The atoms then move, by 3.7 amu^½ Å in mass-weighted distance, and give 1.31 eV to phonons, so the emission peaks at 2.30 eV. Of that relaxation, 0.44 eV is the correction for the cell's size, mostly for the ions' polarisation beyond it. The motion and its forces are only those within the cell. By the forces that set off that motion, the phonons' mean energy is 69 meV, and so the Huang–Rhys factor is 19. That makes the band 0.71 eV wide at half its height in the cold, and 0.76 eV at 300 K. The two states' parabolas cross 1.0 eV up, which is the classical barrier to capture without light. Any error in HSE06's gap passes into these energies.", "At a charge of +2 and 0 at least one starting structure didn't settle, or rearranged the whole cell, and is left out. At a charge of 0 or above, the vacancy's holes can bond the anions around it in many ways. So further starting structures brought those anions together, or moved one towards the empty site. The most promising new structures, if any, were also relaxed in r²SCAN, and count where it finds them clearly lower. A still lower one isn't ruled out. The spin isn't settled, since with no unpaired electrons the charge of 0 lies only about 0.08 eV higher than with two. At a charge of +1, r²SCAN's own state would be stable. It is left out, since this method can't put a further hole's energy on the same footing as the trapped first one's, so the defect may well turn positive.", "These further numbers aren't settled. A state at a charge of +2 isn't counted, since the whole cell rearranged. If it is counted, then by r²SCAN's own states, at +2, +1, 0, −1 and −2, without the trapped one, (+2/0) lies 1.27 eV above the valence-band top."]}, "run_times": {"this_property": ["Our DFT code, r²SCAN single point (24 atoms, 24 k-points): 11 s on 4 vCPUs (AMD EPYC).", "Our DFT code, HSE06 single point with band energies (24 atoms, 16 k-points, bands at 1 k-point): 58 s on 16 vCPUs (AMD EPYC).", "Our DFT code, r²SCAN single point with band energies (24 atoms, 54 k-points, bands at 4 k-points): 17 s on 4 vCPUs (AMD EPYC).", "Our DFT code, r²SCAN DFPT Γ-point phonons, permittivity and Born charges with their ground state (24 atoms, 24 k-points, further k-points of its own for the field's response): 50 s on 16 vCPUs (AMD EPYC).", "pydefect, finite-size charge corrections, 36 runs: 2 to 3 s each on 4 vCPUs (AMD EPYC), summing to 81 s.", "Its runs, timed or not, include those on the perfect crystal, and any on an element, but not those behind its hull of competing phases."]}}